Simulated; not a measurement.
{"formula": "C12H8O4N2", "space_group": "P-1", "property": "band gap", "method": {"name": "HSE06, without phonons or spin–orbit coupling, but for the values that name the coupling", "program": "dft", "known_error": ""}, "notes": ["Coordinates of k are in the reciprocal axes of the conventional cell."], "values": {"band_gap_eV": 3.36, "gap_type": "indirect", "valence_top_at": "Γ", "conduction_bottom_at": "zone-boundary point k = (0.5, −0.5, 0)", "least_direct_gap_eV": 3.49, "least_direct_gap_at": "zone-boundary point k = (0, 0.5, −0.5)", "band_gap_with_spin_orbit_eV": 3.36}, "structure": {"cell": {"a": 3.58, "b": 6.266, "c": 10.703, "alpha": 100.03, "beta": 94.16, "gamma": 91.64}, "sites": [["C", "2i", -0.0045, 0.4389, 0.3212], ["C", "2i", 0.0543, 0.4511, 0.5563], ["C", "2i", 0.102, 0.4616, 0.7813], ["C", "2i", 0.2502, 0.2563, 0.7585], ["C", "2i", 0.2952, 0.1597, 0.6328], ["C", "2i", 0.3565, 0.1461, 0.8656], ["H", "2i", 0.0655, 0.5396, 0.8781], ["H", "2i", 0.1123, 0.2802, 0.309], ["H", "2i", 0.4135, 0.0009, 0.6117], ["H", "2i", 0.4057, 0.1032, 0.0871], ["O", "2i", 0.2857, 0.2202, 0.9757], ["O", "2i", 0.4703, 0.035, 0.1654], ["N", "2i", 0.1998, 0.254, 0.5341]], "relaxed_in": "r²SCAN+rVV10", "starting_structure": "a measured one from the Crystallography Open Database"}, "ground_state": {"method": "r²SCAN+rVV10", "program": "dft", "energy_above_hull_meV_per_atom": 211, "band_gap_eV": 2.53, "magnetic_order": "none"}, "notes_on_the_results": {"notes": ["Spin–orbit coupling doesn't change the gap in r²SCAN on this structure, and so is taken not to change HSE06's.", "The remaining notes are on the crystal's structure and ground state.", "Its volume ends 7% smaller than in the measured structure from which it began. The calculation leaves out thermal and zero-point expansion."]}, "run_times": {"this_property": ["HSE06 single point with band energies (26 atoms, 48 k-points, bands at 6 k-points): 22 s on 16 vCPUs (AMD EPYC).", "r²SCAN single point (26 atoms, 48 k-points): 14 s on 4 vCPUs (Intel Xeon).", "r²SCAN single point (26 atoms, 162 k-points): 8 s on 16 vCPUs (AMD EPYC).", "r²SCAN single point with band energies, 2 runs (26 atoms, 48 k-points): 7 s (bands at 59 k-points) and 11 s (bands at 170 k-points) on 16 vCPUs (AMD EPYC).", "r²SCAN+SOC single point with band energies (26 atoms, 48 k-points, with a search for the band edges over many further k-points): 13 s on 16 vCPUs (AMD EPYC).", "Together these used 17 vCPU-minutes.", "Of these, the runs added for a study of the band edges with spin–orbit coupling (methods run: r²SCAN, r²SCAN+SOC) used 11 vCPU-minutes.", "A calculation may also rest on runs that weren't added for it."]}}